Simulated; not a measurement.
{"formula": "Cd2ZnS3", "space_group": "Imm2", "property": "point defect", "of": {"defect": "Ni on Zn's site"}, "method": {"name": "HSE06 supercell at one k-point, with the atoms held where r²SCAN left them after a search in PBEsol, and corrected for its size", "program": "VASP 6.6.1, with our DFT code for the band gap and the permittivities, and pydefect 0.10.1 for the correction", "known_error": "Twelve levels of V to Ni in five semiconductors, none an oxide or halide, lay 0.2 eV too near the valence band on average and up to 0.75."}, "notes": ["Charges from +2 to −2 were calculated, in a supercell of 48 atoms whose images lie 9.9 Å apart. There, at one mean-value k-point, away from Γ, VASP relaxed 23 defect structures with PBEsol, and then, with r²SCAN, the best at each charge that the defect held. A relaxation stops, often at its first step in the second functional, once it is predicted to gain under 4 meV more in the first or 8 meV in the second, and that gain is counted. One that runs out of steps may have up to 50 meV left. The size correction (after Kumagai and Oba) uses a static permittivity of 8.9 to 9.2 by axis.", "Where Ni has a partly filled d or f shell, its levels are less sure, since its structures and spins come from semilocal functionals, and a hybrid too can misplace such a shell.", "An electron that might trap itself beside it wasn't sought. Only the nearest neighbours are listed, so longer bonds may be left out.", "The remaining notes are on the crystal's structure and ground state.", "The gap in r²SCAN is typically 20 to 30% too narrow, by our tests."], "caution": "Some of these results are doubtful; see the notes after them.", "values": {"host_band_gap_eV": 2.37, "stable_charges": [0, -1], "transition_levels": [{"charges": "0/-1", "above_valence_band_eV": 2.31, "below_conduction_band_eV": 0.05}]}, "structure": {"cell": {"a": 4.013, "b": 12.119, "c": 5.743}, "sites": [["Cd", "4d", 0, 0.3368, 0], ["Zn", "2a", 0, 0, 0.0013], ["S", "2b", 0, 0.5, 0.7219], ["S", "4d", 0, 0.1578, 0.7689]], "relaxed_in": "r²SCAN", "starting_structure": "a calculated one from the Alexandria database"}, "ground_state": {"method": "r²SCAN", "program": "our DFT code", "energy_above_hull_meV_per_atom": 12, "magnetic_order": "none"}, "notes_on_the_results": {"notes": ["VASP then ran HSE06 on three of the defect's structures and on the perfect cell, with the atoms held. Those are the states that were stable in r²SCAN or might become so, with any other spin that lay lowest in PBEsol but that neither of the two could hold, and the hybrid hasn't tested any other charge. The valence-band top is the perfect cell's highest level, moved by r²SCAN's step from its k-point to the true top, and the gap of 2.4 eV is HSE06's by our DFT code.", "As the Fermi level rises through the gap, the defect's charge goes from 0 to −1. (0/−1) lies 2.31 eV above the valence-band top and 0.05 eV below the conduction-band bottom. No positive state was found to be stable in the gap (though the crossing (+1/0) lies only 0.20 eV inside the valence band).", "Counting from the valence-band top, the study from r²SCAN's energies, in the same gap, has (+1/0) at 0.31 eV; (0/−1) at 2.21 eV.", "At a charge of 0, with two unpaired electrons and 88% of the atoms' spin on one Ni, it has 4 S at 2.30 Å, where Zn had 4 S at 2.33 to 2.37 Å. At a charge of −1, with one unpaired electron and 94% of the atoms' spin on one Ni, it has 4 S at 2.28 Å, where Zn had 4 S at 2.33 to 2.37 Å.", "The level (0/−1) lies so near the conduction-band bottom that the charge −1 may not be stable."]}, "run_times": {"this_property": ["Our DFT code, r²SCAN single point (6 atoms, 64 k-points): 4 s on 4 vCPUs (Intel Xeon 6975P-C).", "Our DFT code, HSE06 single point (6 atoms, 72 k-points): 13 s on 16 vCPUs (AMD EPYC).", "Our DFT code, r²SCAN single point with band energies (6 atoms, 135 k-points, bands at 4 k-points): 7 s on 4 vCPUs (Intel Xeon 6975P-C).", "Our DFT code, r²SCAN DFPT Γ-point phonons, permittivity and Born charges with their ground state (6 atoms, 120 k-points, 540-point k-mesh for the density and further k-points of its own for the field's response): 2.2 min on 4 vCPUs (Intel Xeon 6975P-C).", "pydefect, finite-size charge corrections, 24 runs: 1 to 3 s each on 4 vCPUs, summing to 54 s.", "Its runs, timed or not, include those on the perfect crystal, and the semilocal search for the defect's structures."]}}